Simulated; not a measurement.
{"formula": "ErMoO4F", "space_group": "P2_1/c", "property": "point defect", "of": {"defect": "Zr on Er's site"}, "method": {"name": "HSE06 supercell at one k-point, with the atoms held where r²SCAN left them after a search in PBEsol, and corrected for its size", "program": "VASP 6.6.1, with our DFT code for the band gap and the permittivities, and pydefect 0.10.1 for the correction"}, "notes": ["Charges from +1 to −3 were calculated, in a supercell of 84 atoms whose images lie 9.8 Å apart. There, at one mean-value k-point, away from Γ, VASP relaxed 18 defect structures with PBEsol, and then, with r²SCAN, the best at each charge that the defect held. A relaxation stops, often at its first step in the second functional, once it is predicted to gain under 4 meV more in the first or 8 meV in the second, and that gain is counted. One that runs out of steps may have up to 50 meV left. The size correction (after Kumagai and Oba) uses a static permittivity of 8.9 to 11.6 by axis.", "Only the nearest neighbours are listed, so longer bonds may be left out.", "In such a compound of Mo, HSE06's gap may be too wide as well as too narrow, and the levels' depths err with it.", "The remaining notes are on the crystal's structure and ground state.", "Er is calculated as trivalent, with its 4f electrons held in the core, so their moment and levels are left out. Its PAW file is pslibrary's, regenerated with an added f projector that was set by agreement with VASP.", "The gap in r²SCAN is usually too narrow, but the 4f levels that are left out, above all Pr's and Tb's, can really lie inside a wide gap, and make the real one narrower still."], "caution": "Some of these results are doubtful; see the notes after them.", "values": {"host_band_gap_eV": 5.24, "stable_charges": [1, 0], "further_charges_may_be_stable": true, "transition_levels": [{"charges": "+1/0", "above_valence_band_eV": 4.39, "below_conduction_band_eV": 0.85}]}, "structure": {"cell": {"a": 5.161, "b": 12.183, "c": 6.587, "beta": 113.22}, "sites": [["Er", "4e", 0.1388, 0.0506, 0.3006], ["Mo", "4e", 0.4221, 0.1437, 0.871], ["O", "4e", 0.1905, 0.0651, 0.9625], ["O", "4e", 0.2602, 0.6536, 0.4039], ["O", "4e", 0.3081, 0.2219, 0.2945], ["O", "4e", 0.4976, 0.069, 0.6628], ["F", "4e", 0.0427, 0.5984, 0.9623]], "relaxed_in": "r²SCAN", "starting_structure": "a calculated one from the Materials Project"}, "ground_state": {"method": "r²SCAN", "program": "our DFT code", "energy_above_hull_meV_per_atom": 0, "magnetic_order_without_4f_moments": "none"}, "notes_on_the_results": {"notes": ["VASP then ran HSE06 on two of the defect's structures and on the perfect cell, with the atoms held. Those are the states that were stable in r²SCAN or might become so, with any other spin that lay lowest in PBEsol but that neither of the two could hold, and the hybrid hasn't tested any other charge. The valence-band top is the perfect cell's highest level, moved by r²SCAN's step from its k-point to the true top, and the gap of 5.2 eV is HSE06's by our DFT code. The 4f electrons of Er are held in the core, so any band edge, level or trapping that they would bring is left out.", "As the Fermi level rises through the gap, the defect's charge goes from +1 to 0. (+1/0) lies 4.39 eV above the valence-band top and 0.85 eV below the conduction-band bottom. No negative state was found to be stable in the gap (but no starting structure put a second electron into the first one's distortion).", "Counting from the valence-band top, the study from r²SCAN's energies, in the same gap, has (+1/0) at 3.78 eV. That study's energy at a charge of 0 isn't plain r²SCAN's, whose self-interaction tends to spread a carrier. The trapped electron's energy is taken from its orbital, as calculated in the same structure without that carrier.", "At a charge of +1, it has 2 F at 2.11 to 2.18 Å and 6 O at 2.12 to 2.30 Å, where Er had 2 F at 2.19 to 2.26 Å and 6 O at 2.27 to 2.38 Å. At a charge of 0, with one unpaired electron and 81% of the atoms' spin on one Mo, it has 6 O at 2.01 to 2.46 Å and 2 F at 2.14 to 2.18 Å, where Er had 2 F at 2.19 to 2.26 Å and 6 O at 2.27 to 2.38 Å.", "At a charge of 0, HSE06 leaves a force of 0.8 eV/Å, net of any in the perfect cell, on an atom, so that state might gain up to some tenths of an eV by relaxing. With self-interaction taken out, the study in r²SCAN traps an electron 1.45 eV from the conduction-band bottom, at a charge of 0. Methods can differ by half an eV or more on such a carrier, even on one structure.", "Where Zr has a partly filled d or f shell, its levels are less sure, since its structures and spins come from semilocal functionals, and a hybrid too can misplace such a shell. At a charge of −1 the extra electrons spread widely from each of the search's usual starting structures that settled in PBEsol, whose conduction band lies too low. So four distorted starting structures were relaxed again at a k-point where that band lies 0.11 eV higher. None gave a settled structure with those electrons localised in the gap. A DX centre isn't ruled out."], "on_the_method": {"known_error": "Twenty donors' levels were 0.13 eV from measured ones on average, but the eight deeper than 0.1 eV were 0.3 off and the worst 1.2."}}, "run_times": {"this_property": ["Our DFT code, r²SCAN single point (28 atoms, 24 k-points): 15 s on 4 vCPUs (AMD EPYC).", "Our DFT code, HSE06 single point with band energies (28 atoms, 18 k-points, bands at 3 k-points): 3.5 min on 16 vCPUs (AMD EPYC).", "Our DFT code, r²SCAN single point with band energies (28 atoms, 48 k-points, bands at 4 k-points): 10 s on 16 vCPUs (AMD EPYC).", "Our DFT code, r²SCAN DFPT Γ-point phonons, permittivity and Born charges with their ground state (28 atoms, 24 k-points): 32 min on 16 vCPUs (Intel Xeon).", "pydefect, finite-size charge corrections, 28 runs: 2 to 3 s each on 4 vCPUs, summing to 60 s.", "Its runs, timed or not, include those on the perfect crystal, and the semilocal search for the defect's structures."]}}